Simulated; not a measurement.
{"material": "amorphous Nb₆₇Ti₂₀Pb₁₃ oxide", "family": "optical oxide films and glasses", "design": {"base": "Nb", "second": "Pb", "second_percent": 13, "third": "Ti", "third_percent": 20, "fourth": null, "fourth_percent": 0}, "nominal_atomic_percent": {"Nb": 20.9, "O": 68.8, "Pb": 4.06, "Ti": 6.24}, "method": "One cell of this glass, which learned potentials quenched from the melt and DFT then relaxed. One cell's values scatter about the glass's. Springs kept the hot anions from pairing. So fast a quench leaves more disorder than a real glass has, and the composition may really crystallise or unmix. VASP then calculated the cells in r²SCAN+rVV10 at one k-point, without spin. A learned potential proposes how the ions follow a strain or a field, and directions in which it slides are pinned. That can leave one cell's modulus a fifth too high. The moduli are Voigt's averages, an upper bound. Neighbours are counted within 1.32 times the cation's usual distance to its three nearest anions, and their means are over the cations. The mean bond length averages each kind of bond's median. The formation energy is from the elements' crystals and molecules, with no correction. The electrons' responses are plain r²SCAN's. The spectrum is of independent electrons on a finer mesh, with the empty bands raised by HSE06's shift. Tauc's line is fitted where α is 30,000 to 200,000 per cm, and no gap is given where it ends well below the cells' lowest transitions. The index is at 633 nm, from ε∞ in a finite field, with that spectrum's dispersion.", "check_against_measurements": {"summary": "Against measurements on dense films and bulk glasses of oxides and oxynitrides, this method's mean error, and its root-mean-square error in a change, were: density 1% low and 5% (45 cases); Young's modulus 18% low and 21% (29 cases); index 1% high and 3% (34 cases); dielectric constant κ 3% low and 37% (76 cases); Tauc gap 13% low and 23% (31 cases, and 1 with no value). Over amorphous materials of all sorts, they were 1% high and 2% for 50 bond lengths, and 1% high and 13% for 53 coordination numbers. No formation energy or thermal conductivity was compared.", "properties": {"density": {"bar": "met", "least_change_taken_as_resolved": "12%"}, "Young's modulus": {"bar": "missed, with an error in a change of 21% (23% among films), against a bar of 11% and 64% for predicting no change", "least_change_taken_as_resolved": "26%"}, "refractive index": {"bar": "missed, with an error in a change of 4.1% among films, against a bar of 3.5% and 19% for predicting no change", "least_change_taken_as_resolved": "7%"}, "dielectric constant κ": {"bar": "missed, with an error in a change of 37% (45% among films), against a bar of 15% and 90% for predicting no change", "least_change_taken_as_resolved": "57%"}, "Tauc gap": {"bar": "missed, with an error in a change of 23%, against a bar of 9% and 39% for predicting no change", "least_change_taken_as_resolved": "26%"}, "mean bond length": {"bar": "missed, with an error in a change of 2.7% among films, against a bar of 2% and 22% for predicting no change", "least_change_taken_as_resolved": "4%"}, "mean coordination number": {"bar": "missed, with an error in a change of 13% (15% among films), against a bar of 10% and 69% for predicting no change", "least_change_taken_as_resolved": "17%"}}}, "atoms_in_the_cell": {"Nb": 22, "O": 71, "Pb": 4, "Ti": 6}, "density_g_per_cm3": 4.97, "youngs_modulus_gpa": 76.715, "mean_coordination": 5.75, "mean_bond_length_angstrom": 2.043, "formation_energy_ev_per_atom": -2.825, "bulk_modulus_gpa": 71.083, "shear_modulus_gpa": 29.056, "failures": [], "structure_from_the_learned_potential": {"cubic_cell_side_angstrom": 11.292, "positions_angstrom": {"Nb": [[3.104, 2.626, 8.956], [1.274, 0.982, 5.762], [8.135, 9.395, 2.798], [4.294, 7.887, 10.808], [7.781, 3.092, 10.687], [0.425, 9.816, 3.072], [5.051, 2.095, 3.663], [10.049, 4.645, 4.071], [7.387, 7.102, 9.354], [9.899, 1.477, 2.143], [8.43, 10.476, 8.98], [4.67, 4.184, 0.049], [1.686, 6.087, 9.678], [7.503, 8.573, 6.431], [6.96, 0.411, 1.077], [10.899, 4.356, 0.926], [4.408, 10.503, 5.55], [0.055, 1.477, 8.572], [2.021, 9.451, 8.209], [5.794, 4.05, 7.655], [6.61, 5.219, 4.901], [5.455, 11.206, 9.845]], "O": [[9.893, 3.564, 5.535], [8.971, 7.357, 7.661], [0.421, 8.595, 7.724], [3.163, 0.611, 5.816], [6.546, 5.661, 8.595], [3.725, 3.391, 4.233], [4.606, 3.783, 1.903], [2.28, 9.991, 1.632], [2.791, 7.529, 9.005], [4.077, 5.841, 10.848], [8.366, 8.159, 1.483], [5.538, 0.825, 4.942], [6.623, 4.355, 0.107], [6.364, 1.605, 10.811], [6.174, 7.386, 10.731], [5.448, 5.984, 3.651], [5.999, 9.694, 6.233], [4.994, 11.156, 0.575], [10.804, 1.129, 6.673], [6.972, 8.695, 8.459], [0.024, 2.495, 0.994], [9.39, 4.052, 11.05], [1.473, 1.604, 9.84], [4.504, 8.624, 1.136], [4.983, 3.567, 9.455], [1.196, 2.408, 4.734], [6.423, 10.185, 2.407], [9.557, 1.226, 3.891], [6.416, 1.672, 2.307], [0.97, 4.997, 11.155], [1.343, 11.074, 7.736], [10.666, 3.102, 8.713], [9.993, 9.544, 3.556], [8.375, 5.538, 4.182], [1.748, 2.25, 7.495], [3.378, 9.485, 6.877], [10.208, 6.234, 1.341], [7.664, 3.172, 8.872], [8.72, 10.054, 7.151], [9.008, 6.637, 10.212], [4.258, 2.88, 7.313], [1.795, 9.936, 10.091], [2.461, 4.571, 8.873], [9.442, 9.06, 9.741], [5.059, 5.116, 6.325], [11.223, 5.954, 4.734], [1.164, 8.082, 3.236], [8.69, 11.049, 1.906], [0.074, 0.246, 2.092], [7.831, 8.794, 4.554], [6.692, 0.122, 8.461], [6.952, 6.855, 6.084], [8.579, 1.683, 0.602], [4.099, 9.714, 3.93], [0.386, 4.699, 2.724], [0.169, 7.636, 10.436], [4.581, 9.477, 9.743], [9.571, 3.463, 2.52], [2.726, 5.899, 4.551], [2.401, 7.496, 0.146], [0.211, 6.072, 8.514], [1.013, 10.733, 4.607], [11.011, 9.044, 1.148], [4.019, 0.917, 9.212], [6.374, 3.481, 4.178], [3.916, 0.797, 2.737], [7.297, 10.493, 10.706], [9.746, 0.506, 9.219], [7.269, 3.897, 6.485], [3.205, 3.014, 10.963], [2.685, 5.75, 2.138]], "Pb": [[9.388, 4.631, 7.65], [8.637, 1.517, 5.875], [2.012, 1.321, 0.846], [2.447, 4.199, 6.11]], "Ti": [[1.361, 6.273, 3.428], [9.871, 7.643, 0.389], [3.89, 5.059, 3.227], [1.326, 8.928, 0.216], [4.105, 10.296, 2.098], [10.442, 7.707, 8.686]]}}, "structure_relaxed_by_dft": {"cubic_cell_side_angstrom": 11.28, "positions_angstrom": {"Nb": [[3.097, 2.648, 8.943], [1.272, 0.933, 5.779], [8.099, 9.382, 2.794], [4.26, 7.866, 10.727], [7.769, 3.087, 10.657], [0.425, 9.8, 3.069], [5.046, 2.117, 3.657], [10.039, 4.638, 4.066], [7.412, 7.1, 9.353], [9.859, 1.48, 2.149], [8.418, 10.457, 8.999], [4.693, 4.171, 0.055], [1.664, 6.086, 9.71], [7.511, 8.602, 6.457], [6.925, 0.42, 1.064], [10.871, 4.345, 0.941], [4.434, 10.506, 5.527], [0.059, 1.454, 8.577], [2.106, 9.452, 8.233], [5.792, 4.062, 7.638], [6.606, 5.251, 4.906], [5.429, 11.191, 9.816]], "O": [[9.904, 3.565, 5.538], [8.966, 7.365, 7.697], [0.488, 8.607, 7.741], [3.172, 0.601, 5.811], [6.59, 5.659, 8.567], [3.669, 3.369, 4.2], [4.642, 3.761, 1.904], [2.252, 9.992, 1.677], [2.821, 7.509, 9.011], [4.066, 5.82, 10.837], [8.354, 8.134, 1.48], [5.557, 0.814, 4.924], [6.639, 4.386, 0.074], [6.327, 1.651, 10.805], [6.133, 7.394, 10.674], [5.44, 5.989, 3.638], [5.997, 9.713, 6.28], [4.972, 11.159, 0.523], [10.792, 1.053, 6.696], [6.978, 8.726, 8.469], [0.008, 2.476, 1.031], [9.401, 4.019, 11.024], [1.487, 1.653, 9.836], [4.437, 8.659, 1.052], [4.968, 3.596, 9.419], [1.172, 2.36, 4.747], [6.365, 10.157, 2.359], [9.502, 1.259, 3.901], [6.414, 1.674, 2.309], [0.976, 4.96, 11.148], [1.403, 11.075, 7.783], [10.629, 3.071, 8.666], [9.971, 9.47, 3.504], [8.363, 5.533, 4.163], [1.745, 2.246, 7.485], [3.399, 9.487, 6.865], [10.274, 6.234, 1.37], [7.656, 3.158, 8.836], [8.756, 10.058, 7.161], [8.968, 6.591, 10.275], [4.217, 2.939, 7.267], [1.846, 9.915, 10.134], [2.433, 4.564, 8.889], [9.404, 9.004, 9.777], [5.069, 5.163, 6.33], [11.196, 5.975, 4.7], [1.167, 8.044, 3.136], [8.643, 11.042, 1.938], [0.043, 0.234, 2.132], [7.797, 8.889, 4.575], [6.73, 0.168, 8.474], [6.985, 6.876, 6.067], [8.556, 1.662, 0.589], [4.108, 9.665, 3.92], [0.405, 4.62, 2.758], [0.166, 7.607, 10.422], [4.549, 9.48, 9.646], [9.523, 3.485, 2.494], [2.721, 5.902, 4.515], [2.367, 7.434, 0.137], [0.193, 6.072, 8.509], [1.005, 10.669, 4.629], [10.982, 9.062, 1.101], [4.04, 0.938, 9.146], [6.325, 3.488, 4.17], [3.917, 0.782, 2.702], [7.286, 10.494, 10.708], [9.762, 0.469, 9.265], [7.27, 3.916, 6.44], [3.259, 2.971, 10.966], [2.672, 5.678, 2.097]], "Pb": [[9.376, 4.663, 7.647], [8.609, 1.517, 5.911], [2.026, 1.307, 0.867], [2.355, 4.182, 6.085]], "Ti": [[1.354, 6.243, 3.384], [9.853, 7.636, 0.4], [3.88, 5.045, 3.219], [1.353, 8.921, 0.268], [4.129, 10.275, 2.121], [10.486, 7.733, 8.682]]}}, "run_times": ["melt and quench on the learned potential PET-MAD-S 1.6, 6 runs (96 to 103 atoms): 8,504 to 9,189 s each on 4 vCPUs (AMD EPYC).", "r²SCAN+rVV10 relaxation in VASP, 6 runs (96 to 103 atoms): 462 to 1,711 s each on 16 vCPUs (AMD EPYC, Intel Xeon).", "r²SCAN response to a field in VASP, 4 runs (96 to 103 atoms): 1,739 to 5,311 s each on 16 vCPUs (AMD EPYC, Intel Xeon).", "r²SCAN response to a field in VASP (again, by damped steps, as the Born charges had missed their sum rule), 4 runs (96 to 103 atoms): 4,152 to 8,467 s each on 16 vCPUs (AMD EPYC).", "r²SCAN+rVV10 force constants in VASP, 4 runs (96 to 103 atoms): 740 to 1,270 s each on 16 vCPUs (AMD EPYC, Intel Xeon).", "r²SCAN+rVV10 elastic constants in VASP, 5 runs (96 to 103 atoms): 1,088 to 2,005 s each on 16 vCPUs (AMD EPYC, Intel Xeon).", "HSE06 levels in VASP, 4 runs (96 to 103 atoms): 220 to 487 s each on 16 vCPUs (AMD EPYC, Intel Xeon).", "r²SCAN optical spectrum in VASP, 4 runs (96 to 103 atoms): 785 to 1,109 s each on 16 vCPUs (AMD EPYC, Intel Xeon).", "r²SCAN+rVV10 elastic constants in VASP, with no result: 1,892 s on 16 vCPUs (AMD EPYC)."]}